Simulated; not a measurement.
{"formula": "TaNi2Ir", "space_group": "P4/mmm", "property": "relaxed structure and formation energy", "method": {"name": "r²SCAN", "program": "dft", "known_error": "On alloys and other crystals with few anions or none in our tests, it missed measured formation enthalpies by 0.05 eV per atom and volumes by 1.5% on average. Its competing phases and elements may have used any of our builds. Put on one zero, their energies agreed within 0.13 meV per atom in nine of ten, but about one magnetic run in fifty ended in another state."}, "notes": ["A learned potential took the relaxation's first steps, and DFT finished it. No distortion of lower symmetry was looked for, except any that an order of spins or orbitals brings, so the crystal may be unstable against one.", "The values with spin–orbit coupling rest on a further run, with no atom moved. All the others leave it out.", "The hull is built from a list of measured and predicted phases of these elements, in the same method. Most of those were relaxed by a learned potential and then loosely by DFT, which in a few left the potential's cell as it was.", "In our tests the cohesive energies of 22 transition metals missed by 0.4 eV per atom on average, and a compound carries its elements' errors in proportion.", "The states at the Fermi level are averaged over about 0.1 eV.", "The formation energy is relative to bcc Ta, ferromagnetic fcc Ni and fcc Ir."], "values": {"formation_energy_eV_per_atom": -0.47, "energy_above_hull_meV_per_atom": 27, "cohesive_energy_eV_per_atom": 6.57, "band_gap_eV": 0.0, "states_at_fermi_level_per_eV_per_atom": 0.21, "unenhanced_sommerfeld_coefficient_mJ_per_K2_per_mol_of_atoms": 0.49, "density_g_per_cm3": 15.6, "volume_Å3_per_atom": 13.06, "magnetic_order": "none", "formation_energy_with_spin_orbit_eV_per_atom": -0.473, "band_gap_with_spin_orbit_eV": 0.0, "states_at_fermi_level_with_spin_orbit_per_eV_per_atom": 0.22, "dimensions_of_bonding": 3, "is_polar": false, "nearest_neighbours_Å": {"Ni–Ni": 2.63, "Ta–Ir": 2.63}, "neighbours": {"Ta": "4 Ir at 2.63 Å and 8 Ni at 2.65 Å [cuboctahedron]", "Ni": "4 Ni at 2.63 Å, 4 Ta at 2.65 Å and 4 Ir at 2.65 Å [cuboctahedron]", "Ir": "4 Ta at 2.63 Å and 8 Ni at 2.65 Å [cuboctahedron]"}, "shortest_distances_of_other_pairs_Å": {"Ta–Ta": 3.72, "Ir–Ir": 3.72}, "lowest_mixture_of_other_formulas": [{"formula": "TaNi3", "space_group": "I4/mmm", "share_of_atoms": 0.667, "formation_energy_eV_per_atom": -0.341, "structure_is_from": "the Materials Project"}, {"formula": "TaIr3", "space_group": "Pm-3m", "share_of_atoms": 0.333, "formation_energy_eV_per_atom": -0.751, "structure_is_from": "the Materials Project"}], "energy_above_that_mixture_meV_per_atom": 8}, "structure": {"cell": {"a": 3.72, "c": 3.775}, "sites": [["Ta", "1a", 0, 0, 0], ["Ni", "2e", 0, 0.5, 0.5], ["Ir", "1c", 0.5, 0.5, 0]], "relaxed_in": "r²SCAN", "before_relaxation": {"source": "a calculated one from the Alexandria database", "space_group": "P4/mmm", "cell": {"a": 3.752, "c": 3.818}, "sites": [["Ta", "1a", 0, 0, 0], ["Ni", "2e", 0, 0.5, 0.5], ["Ir", "1c", 0.5, 0.5, 0]]}}, "notes_on_the_results": {"notes": ["The crystal lies 27 meV per atom above another structure of this formula, one from OQMD in space group Cmcm. That structure has a formation energy of −0.496 eV per atom and 13.0 Å³ per atom, and is listed with 8 atoms in its primitive cell. On its own mesh of k-points, that structure's gap is zero in r²SCAN.", "No lower state came from starting with parallel spins."]}, "run_times": {"relaxation_and_ground_state": ["The learned potential PET-OMat, first guess at the structure, which DFT may not use (4 atoms): 10 s on 4 vCPUs (AMD EPYC).", "r²SCAN single point, 4 runs (4 atoms): from 4 s (180 k-points, spin-polarised) to 13 s (588 k-points, spin-polarised, light settings) on 4 vCPUs, summing to 35 s.", "r²SCAN relaxation (4 atoms, 686 k-points, 5 steps): 14 s on 4 vCPUs (Intel Xeon).", "r²SCAN relaxation (4 atoms, 3,888 k-points, 4 steps): 6 s on 16 vCPUs (AMD EPYC).", "r²SCAN single point with band energies (4 atoms, 864 k-points, bands at 356 k-points): 16 s on 4 vCPUs (Intel Xeon).", "r²SCAN single point with density of states (4 atoms, 2,662 k-points): 26 s on 4 vCPUs (Intel Xeon).", "r²SCAN+SOC single point with density of states (4 atoms, 2,662 k-points): 10 s on 16 vCPUs (AMD EPYC).", "Together these used 11 vCPU-minutes."]}}